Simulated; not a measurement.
{"formula": "Sn2SeS", "space_group": "Pmn2_1", "property": "Raman spectrum", "method": {"name": "harmonic modes at Γ, from force constants by displacements in r²SCAN+rVV10, and Born charges and Raman tensors by perturbation theory in r²SCAN, with Placzek's formula for a powder's areas at 532 nm and 300 K, off resonance", "program": "The DFT code, with our own scripts for the modes, their symmetries and their areas", "known_error": "In our tests on 40 insulators, half of 110 measured Raman lines were met within 1.4%, and nine in ten within 7%; the line of largest area was the one that is measured strongest in 8 of 10 crystals (whose spectra we took from memory), and no efficiency was set against a measured one."}, "notes": ["Strongest means of largest area. Widths aren't calculated, and a narrow line may stand taller.", "Only a few kinds of bond are examined in naming a mode's motion, so it may also stretch others.", "Stability away from Γ wasn't calculated.", "The values leave out spin–orbit coupling."], "caution": "Some of these results are doubtful; see the notes after them.", "structure": {"cell": {"a": 4.038, "b": 11.342, "c": 4.524}, "sites": [["Sn", "2a", 0, 0.1278, 0], ["Sn", "2a", 0, 0.6364, 0.2549], ["Se", "2a", 0, 0.3952, 0.349], ["S", "2a", 0, 0.9019, 0.8756]], "relaxed_in": "r²SCAN+rVV10", "starting_structure": "a calculated one from the Open Quantum Materials Database"}, "values": {"lines_allowed_by_symmetry": 21, "strongest_line_cm-1": 148, "strongest_line_percent_of_area": 20, "strongest_line_efficiency_1e-9_per_cm_per_sr": 22000, "total_efficiency_1e-9_per_cm_per_sr": 110000, "lines": [{"frequency_cm-1": 38, "symmetry": "A1", "area_percent_of_strongest": null, "kinetic_energy_and_motion": "Sn 79%"}, {"frequency_cm-1": 42, "symmetry": "B1", "area_percent_of_strongest": null, "kinetic_energy_and_motion": "Sn 74%, Se 16%"}, {"frequency_cm-1": 55, "symmetry": "A2", "area_percent_of_strongest": 7, "kinetic_energy_and_motion": "Sn 82%, Se 17%"}, {"frequency_cm-1": 56, "symmetry": "B2", "area_percent_of_strongest": 5, "kinetic_energy_and_motion": "Sn 75%, Se 15%"}, {"frequency_cm-1": 65, "symmetry": "B2", "area_percent_of_strongest": "<1", "kinetic_energy_and_motion": "Sn 75%, Se 23%"}, {"frequency_cm-1": 66, "symmetry": "A2", "area_percent_of_strongest": 48, "kinetic_energy_and_motion": "Sn 93%"}, {"frequency_cm-1": 75, "symmetry": "A1", "area_percent_of_strongest": 51, "kinetic_energy_and_motion": "Sn 65%, Se 34%"}, {"frequency_cm-1": 88, "symmetry": "B2", "area_percent_of_strongest": 4, "kinetic_energy_and_motion": "Sn 87%"}, {"frequency_cm-1": 96, "symmetry": "A1", "area_percent_of_strongest": 18, "kinetic_energy_and_motion": "Sn 83%, S 16%"}, {"frequency_cm-1": 125, "symmetry": "B1", "area_percent_of_strongest": 82, "kinetic_energy_and_motion": "Se 60%, Sn 39%; stretches Sn–Se"}, {"frequency_cm-1": 143, "symmetry": "A2", "area_percent_of_strongest": 1, "kinetic_energy_and_motion": "Se 80%, Sn 19%; stretches Sn–Se"}, {"frequency_cm-1": 145, "symmetry": "B2", "area_percent_of_strongest": 22, "kinetic_energy_and_motion": "Se 57%, Sn 35%; stretches Sn–Se"}, {"frequency_cm-1": 148, "symmetry": "A1", "area_percent_of_strongest": 100, "kinetic_energy_and_motion": "Se 73%, Sn 27%; stretches Sn–Se"}, {"frequency_cm-1": 150, "symmetry": "A1", "area_percent_of_strongest": 58, "kinetic_energy_and_motion": "Se 58%, Sn 42%; stretches Sn–Se"}, {"frequency_cm-1": 165, "symmetry": "B2", "area_percent_of_strongest": 9, "kinetic_energy_and_motion": "Se 69%, Sn 29%; stretches Sn–Se"}, {"frequency_cm-1": 171, "symmetry": "B1", "area_percent_of_strongest": 22, "kinetic_energy_and_motion": "S 81%, Sn 18%; stretches Sn–S"}, {"frequency_cm-1": 197, "symmetry": "A1", "area_percent_of_strongest": 72, "kinetic_energy_and_motion": "S 70%, Sn 29%; stretches Sn–S"}, {"frequency_cm-1": 203, "symmetry": "A2", "area_percent_of_strongest": "<1", "kinetic_energy_and_motion": "S 94%; stretches Sn–S"}, {"frequency_cm-1": 225, "symmetry": "B2", "area_percent_of_strongest": 2, "kinetic_energy_and_motion": "S 86%; stretches Sn–S"}, {"frequency_cm-1": 233, "symmetry": "A1", "area_percent_of_strongest": 4, "kinetic_energy_and_motion": "S 93%; stretches Sn–S"}, {"frequency_cm-1": 263, "symmetry": "B2", "area_percent_of_strongest": "<1", "kinetic_energy_and_motion": "S 75%, Sn 19%; stretches Sn–S"}], "optical_modes_by_where_symmetry_allows_them": {"Raman": "4A2", "Raman and infrared": "7A1 + 3B1 + 7B2"}, "mean_electronic_permittivity": 13.76}, "ground_state": {"method": "r²SCAN+rVV10", "program": "dft", "energy_above_hull_meV_per_atom": 5, "magnetic_order": "none"}, "notes_on_the_results": {"notes": ["Its lines under 50 cm⁻¹ aren't counted among the strongest, in the shares or in the efficiencies. They lie close to the laser's own line, and their areas go nearly as the inverse square of an unsure frequency. As calculated, and in percent of the strongest line above 50 cm⁻¹, those areas are 57 at 38 and 21 at 42 cm⁻¹.", "The line at 125 cm⁻¹ is 82% as strong as the strongest, so a small error could make them change places.", "In the vibration at 148 cm⁻¹, with the largest move of an atom taken as 0.1 Å, the first-order changes of length include −0.01 to +0.15 Å for Sn–Se (2.75 to 2.77 Å long).", "For the three strongest lines above 50 cm⁻¹, the sites with at least 15% of the kinetic energy are: Se (73%) and Sn2 (27%) in the A1 line at 148 cm⁻¹; Se (60%) and Sn2 (39%) in the B1 line at 125 cm⁻¹; S (70%) and Sn1 (29%) in the A1 line at 197 cm⁻¹. An element's sites are numbered in the structure's order.", "With a least direct gap of only 1.20 eV in r²SCAN+rVV10, the Raman strengths are rough, and in our test a gap of 1.2 eV gave ZnO the wrong strongest line. They grow fast as a gap narrows, so any error in the gap shows in them, and a laser of 2.33 eV that is near the real gap, or above it, gives other strengths, by resonance.", "Polar modes are given at their transverse frequencies, with only the Raman area that is scattered within about 15 cm⁻¹ of those. Their longitudinal and oblique waves scatter at other frequencies, up to 295 cm⁻¹, and are left out of the lines, the total and the shares.", "The remaining notes are on the crystal's structure and ground state.", "At its size, the gap in r²SCAN+rVV10 is typically 20 to 40% too narrow, by our tests, and can be under half the real one."]}, "run_times": {"this_property": ["r²SCAN+rVV10 finite-difference Γ-point phonons with their ground state (8 atoms, 100 k-points): 75 s on 16 vCPUs (Intel Xeon).", "r²SCAN DFPT permittivity and Born charges with their ground state (8 atoms, 100 k-points, 440-point k-mesh for the density and further k-points of its own for the field's response): 2.0 min on 16 vCPUs (Intel Xeon).", "r²SCAN DFPT Raman tensors and χ⁽²⁾ with their ground state (8 atoms, 60 k-points, 780-point k-mesh for the density and further k-points of its own for the field's response): 15 min on 16 vCPUs (Intel Xeon).", "Together these used 4.9 vCPU-hours."]}}